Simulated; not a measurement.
{"material": "amorphous SiO₂/largely crystalline HfO₂ with an oxide layer of 75% Ba and 25% B", "family": "dipole layers between amorphous silica and largely crystalline hafnia", "design": {"dopant": "B", "codopant": "Ba", "share": 75}, "added_cations_1e14_per_cm2": {"B": 1.81, "Ba": 5.44}, "method": "Learned potentials made this structure. NEP89 quenched the two films, and PET-MAD relaxed them, and then, with every mass set to 25 u, melted the middle of the stack at 5000 K, held it at 3200 K for 4.5 ps, cooled it to 1400 K in 9 ps and then to 100 K, and relaxed it. r²SCAN at 500 eV (PAW, Γ point, dipole correction) then relaxed it for up to 12 steps, towards 0.12 eV/Å. Atoms tagged 0 stayed where the potentials put them, and those tagged 2 moved as one body. The undoped stacks' and crystalline oxides' values were calculated beforehand in the DFT code, with the same PAW files. A threshold shift is the vacuum step of a blank, which is the same stack with a layer of HfO₂, less this stack's.", "check_against_measurements": "This method missed its check: for six elements, differences between mean shifts were 0.32 V off, where 0.25 was allowed and predicting no change gives 0.44. That supports a large change's direction, and not its size. The other quantities are unchecked. No measured shift was compared for B. No measured shift was compared for Ba.", "limits": "There is no silicon channel, gate metal or fixed charge, and the layer was put at the interface by hand. The potentials have no explicit long-range electrostatics. PET-MAD's energies favour large dipoles more than r²SCAN's do, so it probably exaggerates differences between layers. The slab's free faces can set its gap. The melt's height is fixed by an assumed volume for each oxide, which the added thickness mostly repeats.", "note": "This is one small glass. Its step scatters from glass to glass by 0.6 to 1.2 V, depending on the layer, so only the mean of many is a prediction. A state's shares are as the DFT code divides it among the atoms, and another division would give other shares.", "zero_of_the_shifts": "The blank only adds HfO₂ to HfO₂, which should shift nothing, yet its vacuum step lies 0.26 ± 0.05 V from that of the stack with no layer, for an unknown cause. So the zero of these shifts is unsure by about that much, and those from the blank were mostly more negative than the measured ones.", "threshold_shift_of_all_cells_V": {"mean": -1.201, "standard_error": 0.093, "cells": 127, "mean_from_the_stack_with_no_layer": -0.94}, "r2SCAN": {"vacuum_step_hafnia_less_silica_eV": 2.257, "slab_gap_eV": 1.942, "highest_filled_state_shares": {"O": 0.94, "Si": 0.0, "Hf": 0.01, "Ba": 0.02, "B": 0.03}, "lowest_empty_state_shares": {"O": 0.65, "Si": 0.27, "Hf": 0.0, "Ba": 0.08, "B": 0.0}, "threshold_shift_V": -3.674, "largest_force_left_eV_per_angstrom": 0.088, "dopants": {"B": {"effective_coordination_number": 2.87, "oxygen_bond_angstrom": 1.37, "share_of_its_oxygens_on_Si": 0.33, "share_of_its_oxygens_on_Hf": 0.5}, "Ba": {"effective_coordination_number": 5.19, "oxygen_bond_angstrom": 2.675, "share_of_its_oxygens_on_Si": 0.61, "share_of_its_oxygens_on_Hf": 0.43}}, "Si_O_Si_bridges": 42, "oxygens_on_one_Si": 12, "O_O_bonds": 0}, "structure_from_the_learned_potentials": {"cell_angstrom": [10.5, 10.5, 30.0], "elements": "O O O O O O Si O O O O O Si Si O O Si O O Si O O Si Si O O O Si O Si Si O O O O O Si O O O Si O O Si Si Si O Si Si Si Si Si O O Si Si O O O O O Si O O Si O O O O O O O Hf O Hf Hf O Hf Hf Hf O Hf O O O O O O O Hf Hf O Hf Hf O O O O Hf O O O Hf O O O O Hf O O O O O Hf O O O Hf Hf Hf O Hf O O O Hf Hf O O O O O O O O O O Hf Hf O O O Hf O O O O O O O Ba B Ba B Ba Ba Ba O O Ba O", "tags": "11011101000011110100001111110101011001101010001011111001111110011000000121112121222212212121211121221121211211122111211112222122112212222121112211111111111111111", "positions_angstrom": [[5.704, 0.63, 17.058], [5.303, 0.456, 13.28], [5.738, 10.232, 6.578], [2.662, 4.381, 14.307], [9.148, 3.372, 11.774], [4.564, 1.134, 10.793], [6.43, 6.566, 7.806], [0.595, 5.24, 11.634], [1.25, 0.537, 7.691], [0.655, 1.933, 5.57], [3.642, 8.702, 7.016], [6.142, 5.999, 9.328], [5.123, 1.681, 12.262], [4.729, 6.302, 10.279], [10.061, 1.346, 9.359], [5.606, 5.926, 14.101], [0.728, 7.141, 8.207], [2.293, 1.842, 9.687], [9.621, 7.134, 5.66], [8.644, 1.46, 8.545], [10.139, 5.967, 7.964], [3.02, 0.403, 5.898], [2.588, 2.994, 13.568], [9.615, 0.217, 12.922], [8.92, 9.373, 13.516], [8.592, 0.757, 11.704], [8.853, 6.998, 14.654], [0.064, 3.941, 12.536], [0.461, 9.756, 5.465], [5.633, 7.183, 13.156], [0.999, 1.764, 8.727], [4.066, 4.871, 10.32], [2.16, 6.698, 7.554], [0.759, 7.237, 9.813], [6.551, 2.463, 11.93], [4.944, 6.432, 7.091], [1.363, 0.512, 6.074], [7.772, 2.337, 9.652], [3.65, 10.345, 15.349], [7.773, 0.113, 8.319], [3.319, 0.568, 9.906], [8.379, 9.39, 6.148], [6.834, 2.948, 16.184], [7.14, 9.61, 7.205], [4.124, 10.233, 6.955], [3.674, 7.267, 7.726], [5.014, 8.488, 13.992], [10.28, 2.947, 6.555], [0.465, 6.828, 11.362], [8.648, 7.791, 13.285], [1.825, 9.379, 11.903], [8.096, 2.22, 11.314], [10.166, 4.366, 14.01], [0.056, 8.493, 7.611], [9.87, 8.713, 6.158], [4.222, 9.888, 13.916], [0.463, 10.19, 12.101], [7.138, 7.615, 12.723], [4.023, 2.702, 12.8], [9.561, 7.296, 11.992], [9.825, 1.322, 14.006], [9.252, 5.818, 6.608], [8.962, 2.128, 7.093], [4.908, 7.044, 11.689], [6.968, 1.661, 17.114], [9.746, 4.379, 5.964], [3.961, 7.389, 9.322], [6.796, 8.162, 7.869], [7.65, 5.815, 7.013], [4.055, 0.388, 8.449], [0.745, 3.134, 7.871], [2.502, 9.805, 10.443], [5.254, 6.692, 23.005], [8.73, 4.241, 20.792], [5.197, 0.464, 19.154], [8.76, 5.711, 19.363], [5.253, 2.808, 24.478], [7.05, 8.455, 20.422], [3.503, 4.104, 24.108], [1.824, 0.491, 19.02], [1.754, 2.809, 24.48], [7.005, 9.356, 24.106], [0.004, 0.326, 22.72], [7.003, 2.855, 22.524], [10.444, 6.943, 18.88], [5.256, 8.061, 24.476], [5.253, 0.001, 24.53], [5.242, 9.465, 20.616], [3.502, 2.854, 22.523], [1.618, 5.581, 18.907], [3.504, 9.355, 24.106], [3.56, 1.857, 18.879], [7.001, 4.105, 24.108], [10.488, 3.077, 20.373], [5.214, 6.978, 20.807], [5.3, 1.69, 20.851], [3.504, 0.327, 22.716], [7.051, 9.856, 18.907], [8.752, 6.691, 23.006], [0.007, 8.105, 22.52], [1.775, 9.538, 20.569], [1.762, 1.694, 20.806], [0.004, 9.352, 24.107], [3.673, 4.627, 18.93], [3.505, 5.577, 22.719], [8.422, 0.899, 17.095], [8.736, 1.682, 20.766], [1.753, 6.691, 23.004], [0.064, 1.769, 18.823], [1.994, 0.8, 16.842], [10.252, 4.43, 18.811], [8.754, 8.06, 24.477], [8.753, 0.002, 24.535], [6.996, 3.153, 20.442], [8.769, 6.96, 20.925], [1.775, 6.987, 20.844], [0.005, 2.852, 22.526], [8.906, 0.403, 19.11], [0.091, 8.341, 20.359], [3.515, 3.162, 20.402], [0.06, 9.767, 18.778], [5.255, 1.442, 23.005], [3.505, 8.104, 22.521], [1.753, 5.25, 24.531], [5.253, 5.251, 24.533], [5.376, 5.736, 19.249], [1.754, 1.441, 23.008], [8.755, 2.81, 24.481], [7.04, 4.623, 18.896], [5.306, 4.23, 20.742], [8.75, 5.251, 24.534], [7.002, 5.577, 22.718], [1.706, 4.202, 20.456], [7.007, 8.105, 22.52], [1.753, 8.059, 24.475], [7.006, 0.329, 22.718], [1.755, 0.0, 24.533], [3.44, 8.392, 20.374], [0.003, 4.105, 24.11], [2.951, 9.823, 12.94], [3.215, 7.15, 18.701], [8.839, 9.454, 20.621], [8.756, 1.442, 23.009], [0.001, 5.577, 22.72], [2.457, 1.836, 14.764], [7.155, 7.136, 18.881], [3.547, 9.805, 18.807], [1.335, 2.893, 12.506], [1.608, 7.769, 12.106], [4.986, 6.485, 17.318], [4.08, 3.956, 16.39], [3.723, 7.128, 17.34], [6.594, 8.521, 16.515], [2.688, 0.783, 15.694], [7.618, 4.52, 14.348], [10.477, 2.489, 16.16], [5.163, 3.286, 9.063], [1.728, 5.015, 17.069], [6.883, 1.98, 18.777], [1.225, 6.448, 15.033], [3.091, 7.588, 16.304]]}, "structure_after_r2SCAN": {"cell_angstrom": [10.5, 10.5, 30.0], "elements": "O O O O O O Si O O O O O Si Si O O Si O O Si O O Si Si O O O Si O Si Si O O O O O Si O O O Si O O Si Si Si O Si Si Si Si Si O O Si Si O O O O O Si O O Si O O O O O O O Hf O Hf Hf O Hf Hf Hf O Hf O O O O O O O Hf Hf O Hf Hf O O O O Hf O O O Hf O O O O Hf O O O O O Hf O O O Hf Hf Hf O Hf O O O Hf Hf O O O O O O O O O O Hf Hf O O O Hf O O O O O O O Ba B Ba B Ba Ba Ba O O Ba O", "tags": "11011101000011110100001111110101011001101010001011111001111110011000000121112121222212212121211121221121211211122111211112222122112212222121112211111111111111111", "positions_angstrom": [[6.052, 0.676, 16.787], [5.413, 0.528, 13.186], [5.738, 10.232, 6.578], [2.738, 4.601, 14.004], [9.224, 3.453, 11.667], [4.622, 1.18, 10.738], [6.43, 6.566, 7.806], [0.629, 5.306, 11.468], [1.25, 0.537, 7.691], [0.655, 1.933, 5.57], [3.642, 8.702, 7.016], [6.142, 5.999, 9.328], [5.204, 1.753, 12.196], [4.735, 6.326, 10.296], [10.066, 1.325, 9.338], [5.691, 5.964, 13.996], [0.728, 7.141, 8.207], [2.306, 1.861, 9.662], [9.621, 7.134, 5.66], [8.644, 1.46, 8.545], [10.139, 5.967, 7.964], [3.02, 0.403, 5.898], [2.682, 3.161, 13.397], [9.692, 0.327, 12.882], [8.978, 9.488, 13.479], [8.663, 0.814, 11.633], [8.918, 7.119, 14.596], [0.163, 4.021, 12.418], [0.461, 9.756, 5.465], [5.719, 7.264, 13.116], [0.999, 1.764, 8.727], [4.06, 4.904, 10.324], [2.16, 6.698, 7.554], [0.785, 7.33, 9.784], [6.622, 2.538, 11.839], [4.944, 6.432, 7.091], [1.363, 0.512, 6.074], [7.812, 2.39, 9.607], [3.797, 10.552, 15.251], [7.773, 0.113, 8.319], [3.349, 0.604, 9.907], [8.379, 9.39, 6.148], [7.114, 3.027, 15.91], [7.14, 9.61, 7.205], [4.124, 10.233, 6.955], [3.674, 7.267, 7.726], [5.152, 8.584, 13.93], [10.28, 2.947, 6.555], [0.53, 6.902, 11.331], [8.718, 7.903, 13.226], [1.902, 9.429, 11.908], [8.174, 2.284, 11.272], [10.299, 4.508, 13.872], [0.056, 8.493, 7.611], [9.87, 8.713, 6.158], [4.347, 9.97, 13.877], [0.546, 10.247, 12.093], [7.219, 7.693, 12.644], [4.126, 2.821, 12.65], [9.637, 7.397, 11.95], [9.906, 1.501, 13.877], [9.252, 5.818, 6.608], [8.962, 2.128, 7.093], [4.972, 7.121, 11.654], [7.271, 1.755, 16.864], [9.746, 4.379, 5.964], [3.961, 7.389, 9.322], [6.796, 8.162, 7.869], [7.65, 5.815, 7.013], [4.055, 0.388, 8.449], [0.745, 3.134, 7.871], [2.55, 9.834, 10.432], [5.607, 6.83, 22.742], [9.075, 4.386, 20.551], [5.516, 0.597, 18.903], [9.112, 5.836, 19.126], [5.606, 2.946, 24.216], [7.398, 8.595, 20.183], [3.857, 4.242, 23.846], [2.151, 0.624, 18.826], [2.107, 2.947, 24.218], [7.358, 9.493, 23.843], [0.357, 0.463, 22.457], [7.357, 2.992, 22.261], [10.786, 7.066, 18.6], [5.609, 8.198, 24.213], [5.607, 0.138, 24.268], [5.575, 9.607, 20.351], [3.855, 2.991, 22.261], [1.965, 5.714, 18.674], [3.857, 9.492, 23.843], [3.895, 1.988, 18.632], [7.355, 4.242, 23.845], [10.826, 3.22, 20.144], [5.563, 7.12, 20.52], [5.648, 1.842, 20.584], [3.857, 0.464, 22.454], [7.407, 9.999, 18.687], [9.105, 6.828, 22.743], [0.36, 8.243, 22.257], [2.11, 9.669, 20.345], [2.112, 1.844, 20.557], [0.357, 9.49, 23.844], [4.028, 4.805, 18.646], [3.858, 5.715, 22.456], [8.746, 1.032, 16.871], [9.051, 1.829, 20.501], [2.106, 6.828, 22.741], [0.382, 1.89, 18.622], [2.146, 1.014, 16.68], [10.585, 4.541, 18.548], [9.107, 8.197, 24.214], [9.106, 0.139, 24.272], [7.341, 3.279, 20.182], [9.133, 7.109, 20.661], [2.118, 7.106, 20.568], [0.358, 2.99, 22.263], [9.259, 0.524, 18.892], [0.432, 8.462, 20.106], [3.879, 3.309, 20.136], [0.399, 9.877, 18.524], [5.608, 1.579, 22.743], [3.858, 8.242, 22.259], [2.107, 5.388, 24.268], [5.606, 5.388, 24.27], [5.763, 5.874, 18.982], [2.107, 1.578, 22.745], [9.108, 2.948, 24.218], [7.413, 4.747, 18.614], [5.666, 4.386, 20.461], [9.103, 5.388, 24.272], [7.356, 5.714, 22.456], [2.059, 4.335, 20.186], [7.36, 8.243, 22.258], [2.106, 8.197, 24.212], [7.359, 0.466, 22.455], [2.108, 0.138, 24.271], [3.774, 8.526, 20.118], [0.356, 4.242, 23.847], [3.058, 9.864, 12.912], [3.45, 7.338, 18.404], [9.195, 9.596, 20.388], [9.109, 1.58, 22.746], [0.355, 5.715, 22.458], [2.594, 2.035, 14.602], [7.529, 7.272, 18.63], [3.864, 9.94, 18.553], [1.429, 2.98, 12.335], [1.687, 7.816, 12.073], [5.318, 6.78, 17.107], [4.358, 4.378, 16.02], [4.013, 7.325, 17.086], [7.136, 8.706, 16.373], [2.841, 1.004, 15.551], [7.783, 4.595, 14.156], [10.722, 2.771, 16.117], [5.224, 3.323, 9.126], [2.005, 5.098, 16.817], [7.143, 2.126, 18.495], [1.315, 6.62, 14.987], [3.351, 7.638, 16.003]]}, "run_times": ["melt and quench of 2 cells with the learned potential PET-MAD, 64 runs (161 atoms): 2,412 to 5,776 s each on 4 vCPUs (AMD EPYC, Intel Xeon).", "r²SCAN relaxation, 127 runs (161 atoms): 145 to 1,361 s each on 16 vCPUs (AMD EPYC, Intel Xeon).", "HSE06 single point, 4 runs (161 atoms): 415 to 1,049 s each on 16 vCPUs (AMD EPYC, Intel Xeon)."]}